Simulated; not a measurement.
{"formula": "Mn3Rh4Si", "space_group": "I4/mmm", "property": "relaxed structure and formation energy", "method": {"name": "r²SCAN", "program": "dft", "known_error": "On magnetic metals in our tests, it missed measured formation enthalpies by 0.08 eV per atom and volumes by 2% on average. Its competing phases and elements may have used any of our builds. Put on one zero, their energies agreed within 0.13 meV per atom in nine of ten, but about one magnetic run in fifty ended in another state."}, "notes": ["A learned potential took the relaxation's first steps, and DFT finished it. No distortion of lower symmetry was looked for, except any that an order of spins or orbitals brings, so the crystal may be unstable against one.", "In our tests the cohesive energies of 22 transition metals missed by 0.4 eV per atom on average, and a compound carries its elements' errors in proportion.", "The states at the Fermi level are averaged over about 0.1 eV.", "A label such as Mn1 counts that element's sites, in the structure's order.", "The formation energy is relative to antiferromagnetic δ-Mn (lower in r²SCAN than its usual form), fcc Rh and diamond Si.", "Our list of phases has no other structure of this formula, so none was compared.", "r²SCAN can give a metal moments that are too large, or that the real one lacks, and can choose the wrong order.", "r²SCAN's large moments on Mn made several metals' volumes over 5% too large in our tests."], "structure": {"cell": {"a": 4.231, "c": 12.078}, "sites": [["Mn", "2a", 0, 0, 0], ["Mn", "4e", 0, 0, 0.2496], ["Rh", "8g", 0, 0.5, 0.1197], ["Si", "2b", 0, 0, 0.5]], "relaxed_in": "r²SCAN", "before_relaxation": {"source": "a calculated one from the Alexandria database", "space_group": "I4/mmm", "cell": {"a": 4.257, "c": 12.141}, "sites": [["Mn", "2a", 0, 0, 0], ["Mn", "4e", 0, 0, 0.2495], ["Rh", "8g", 0, 0.5, 0.1202], ["Si", "2b", 0, 0, 0.5]]}}, "values": {"formation_energy_eV_per_atom": -0.621, "energy_above_hull_meV_per_atom": 0, "cohesive_energy_eV_per_atom": 5.14, "band_gap_eV": 0.0, "states_at_fermi_level_per_eV_per_atom": 0.54, "unenhanced_sommerfeld_coefficient_mJ_per_K2_per_mol_of_atoms": 1.26, "density_g_per_cm3": 9.28, "volume_Å3_per_atom": 13.52, "magnetic_order": "ferromagnetic", "kind_of_order_is_decided_in_this_method": true, "net_moment_μB_per_formula_unit": 13.32, "dimensions_of_bonding": 3, "is_polar": false, "nearest_neighbours_Å": {"Mn–Rh": 2.56, "Rh–Si": 2.56}, "neighbours": {"Mn1": "8 Rh at 2.56 Å, 4 Si at 2.99 Å and 2 Mn at 3.01 Å", "Mn2": "8 Rh (4 at 2.63 and 4 at 2.64 Å), 5 Mn (4 at 2.99 and 1 at 3.01 Å) and 1 Si at 3.02 Å", "Rh": "6 Mn (2 at 2.56, 2 at 2.63 and 2 at 2.64 Å), 2 Si at 2.56 Å and 5 Rh (1 at 2.89 and 4 at 2.99 Å)", "Si": "8 Rh at 2.56 Å and 6 Mn (4 at 2.99 and 2 at 3.02 Å)"}, "lowest_mixture_of_other_formulas": [{"formula": "Mn2Rh3Si", "space_group": "Cmmm", "share_of_atoms": 0.5, "formation_energy_eV_per_atom": -0.672, "structure_is_from": "Alexandria"}, {"formula": "Mn5Rh6Si", "space_group": "Immm", "share_of_atoms": 0.5, "formation_energy_eV_per_atom": -0.566, "structure_is_by_analogy": true}], "energy_above_that_mixture_meV_per_atom": -2}, "notes_on_the_results": {"notes": ["The hull is built from a list of measured and predicted phases of these elements, in the same method. Most of those were relaxed by a learned potential and then loosely by DFT, which in a few left the potential's cell as it was. Where a further search of such a phase's structure and magnetic order ended lower and lowers the hull, that result counts.", "The relaxed crystal is itself among the listed phases, one from Alexandria."]}, "run_times": {"relaxation_and_ground_state": ["The learned potential PET-OMat, first guess at the structure, which DFT may not use (8 atoms): 11 s on 4 vCPUs (AMD EPYC).", "r²SCAN single point, 12 runs (spin-polarised): from 10 s (8 atoms, 100 k-points) to 28 s (16 atoms, 196 k-points, light settings) on 4 vCPUs (AMD EPYC), summing to 3.0 min.", "r²SCAN single point, 7 runs (spin-polarised): from 10 s (16 atoms, 200 k-points, light settings) to 68 s (32 atoms, 240 k-points) on 16 vCPUs (AMD EPYC), summing to 3.1 min.", "r²SCAN relaxation, 4 runs (spin-polarised): from 9 s (8 atoms, 400 k-points, 4 steps) to 71 s (32 atoms, 120 k-points, 6 steps) on 16 vCPUs (AMD EPYC), summing to 2.5 min.", "r²SCAN single point with band energies (8 atoms, 800 k-points, bands at 184 k-points, spin-polarised): 14 s on 16 vCPUs (AMD EPYC).", "Together these used 1.8 vCPU-hours."]}}